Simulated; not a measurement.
{"formula": "Sr2PdAu4Ge3", "space_group": "P-4m2", "property": "Bader charges", "method": {"name": "r²SCAN, with Bader's analysis of the density", "program": "our DFT code", "known_error": "In our tests on over 100 crystals, our DFT code's and VASP's mean charges of an element differed by 0.01 e in the median, and by about 0.3 e at most, in perchlorates, where our DFT code's match a calculation with all the electrons."}, "notes": ["Sites are numbered by element in the order of the structure's list, and are given only where an element's atoms differ by 0.05 e or more.", "A Bader charge is not an oxidation state: in a salt it's usually smaller, and in an alloy it also counts how the atoms share the space.", "Our own script averages the atoms' charges, and gives any maximum of the density on a bond between two like atoms of a non-metal or metalloid to those atoms.", "Electrons between the atoms, as in an electride, count as an atom's unless the density has a maximum there.", "The values leave out spin–orbit coupling."], "structure": {"cell": {"a": 4.461, "c": 10.756}, "sites": [["Sr", "2g", 0, 0.5, 0.2461], ["Pd", "1a", 0, 0, 0], ["Au", "1c", 0.5, 0.5, 0.5], ["Au", "1d", 0, 0, 0.5], ["Au", "2g", 0, 0.5, 0.861], ["Ge", "1b", 0.5, 0.5, 0], ["Ge", "2g", 0, 0.5, 0.6284]], "relaxed_in": "r²SCAN", "starting_structure": "a calculated one from the Alexandria database"}, "values": {"mean_charges_e": {"Sr": 1.46, "Pd": -0.3, "Au": -0.76, "Ge": 0.14}, "charges_of_unlike_sites_e": {"Au1": -0.67, "Au2": -0.67, "Au3": -0.84, "Ge1": 0.08, "Ge2": 0.17}, "mean_basin_volumes_Å3": {"Sr": 18.7, "Pd": 20.5, "Au": 24.9, "Ge": 18.9}}, "ground_state": {"method": "r²SCAN", "program": "our DFT code", "energy_above_hull_meV_per_atom": 79, "magnetic_order": "none"}, "run_times": {"this_property": ["Our DFT code, r²SCAN single point with Bader charges (10 atoms, 384 k-points): 61 s on 4 vCPUs (Intel Xeon)."]}}